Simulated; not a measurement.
{"formula": "La2IrPt3Sn4", "space_group": "P-4m2", "property": "Mössbauer parameters", "of": {"nucleus": "119Sn"}, "method": {"name": "r²SCAN", "program": "dft", "known_error": "In our tests its isomer shifts missed 27 measured ones by 0.12 mm/s on average, and its splittings were typically a quarter off, and too large for tin(II)."}, "notes": ["The parameters are for atoms at rest. Velocities are for the γ ray of 23.87 keV. The splitting has the sign of eQVzz, for the excited level's tabulated quadrupole moment Q of −132 mb (Stone, IAEA, INDC(NDS)-0833, 2021). A site's number counts its element's sites in the structure's order.", "The isomer shift is against CaSnO₃ or SnO₂, from the density at the nucleus by a straight line that is fitted to the measured shifts of 27 sites. How well it ranks similar crystals hasn't been tested.", "Spin–orbit coupling is left out, which can move the gradients at and beside Ir, Pt and Sn. In our tests it moved some heavy elements' by next to nothing, and Bi's in Bi₂Se₃ by over half."], "values": {"sites": {"Sn1": {"isomer_shift_mm_per_s": 1.58, "quadrupole_splitting_mm_per_s": 0.86, "Vzz_1e21_V_per_m2": -10.3, "asymmetry": 0, "Vzz_axis": "along c"}, "Sn2": {"isomer_shift_mm_per_s": 1.59, "quadrupole_splitting_mm_per_s": 0.84, "Vzz_1e21_V_per_m2": -10.1, "asymmetry": 0, "Vzz_axis": "along c"}, "Sn3": {"isomer_shift_mm_per_s": 1.52, "quadrupole_splitting_mm_per_s": -0.38, "Vzz_1e21_V_per_m2": 4.61, "asymmetry": 0.04, "Vzz_axis": "at right angles to c"}}, "mean_isomer_shift_mm_per_s": 1.55}, "structure": {"cell": {"a": 4.571, "c": 10.77}, "sites": [["La", "2g", 0, 0.5, 0.244], ["Ir", "1a", 0, 0, 0], ["Pt", "1b", 0.5, 0.5, 0], ["Pt", "2g", 0, 0.5, 0.6303], ["Sn", "1c", 0.5, 0.5, 0.5], ["Sn", "1d", 0, 0, 0.5], ["Sn", "2g", 0, 0.5, 0.8732]], "relaxed_in": "r²SCAN", "starting_structure": "a calculated one from the Alexandria database"}, "ground_state": {"method": "r²SCAN", "program": "dft", "energy_above_hull_meV_per_atom": 29, "magnetic_order": "none"}, "notes_on_the_results": {"notes": ["By Löwdin's projections, Sn1's valence shell holds 1.37 s and 2.80 p electrons, of which the p orbital along the axis of Vzz holds 1.05 electrons, and the two across it 0.88 each on average; Sn2's valence shell holds 1.37 s and 2.80 p electrons, of which the p orbital along the axis of Vzz holds 1.05 electrons, and the two across it 0.88 each on average; Sn3's valence shell holds 1.37 s and 2.89 p electrons, of which the p orbital along the axis of Vzz holds 0.96 electrons, and the two across it 0.96 each on average. These counts move charge from anions to cations, so they compare only between sites with like neighbours, and to about 0.03 electron. In our tests an imbalance of under 0.2 electron followed the gradient poorly. In a few test crystals an s electron was worth about +3.6 mm/s of shift, and a p electron −0.4."]}, "run_times": {"this_property": ["r²SCAN single point with electric field gradients (10 atoms, 1,690 k-points): 31 s on 16 vCPUs (AMD EPYC).", "r²SCAN single point with electric field gradients (10 atoms, 784 k-points): 58 s on 4 vCPUs (AMD EPYC).", "r²SCAN single point (10 atoms, 384 k-points): 47 s on 4 vCPUs (AMD EPYC).", "Together these used 15 vCPU-minutes."]}}